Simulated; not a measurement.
{"formula": "La2ScZn3", "space_group": "P6_3/mmc", "property": "optical response and colour of a metal", "method": {"name": "r²SCAN", "program": "dft", "known_error": "In our tests on 21 metals, its reflectance near 633 nm missed the measured one by 4 percentage points in the median, but by 19 to 28 in copper, TiN and AuAl₂, and in an earlier test by 38 in VN."}, "notes": ["The spectrum is that of independent particles, without local fields or spin–orbit coupling. The free electrons' damping isn't calculated, but taken as 0.1 eV. The transitions between bands are smeared by 0.1 eV, and their lifetimes, which would smooth peaks and dips, are left out.", "A reflectance is a flat surface's at normal incidence, and the colour is that of its mirror reflection in daylight. They and ε are means over polarisations. The film is free-standing and has that mean ε, and the sunlight is AM1.5G. The sphere is far smaller than the wavelength, and a value for a range is a mean over photon energy. The dip is the lowest clear local minimum from 390 to 750 nm, and its place is only rough.", "r²SCAN misplaces the f levels of La, so the transitions from or to them are unreliable.", "The lowest plasmon is taken as the first energy at which ε₁ rises through zero with an ε₂ under 2, or under 5 if that zero is sharp. The strongest peak of energy loss can lie far higher."], "structure": {"cell": {"a": 5.898, "c": 9.151}, "sites": [["La", "4f", "1/3", "2/3", 0.0731], ["Sc", "2a", 0, 0, 0], ["Zn", "6h", 0.8224, 0.6448, 0.25]], "relaxed_in": "r²SCAN", "starting_structure": "a calculated one from the Alexandria database"}, "values": {"unscreened_plasma_energy_of_free_electrons_eV": 3.05, "least_unscreened_plasma_energy_over_polarisations_eV": 2.46, "polarisation_of_plasmon_and_onset": "across c", "lowest_plasmon_eV": 4.49, "interband_onset_eV": null, "width_of_clear_window_above_plasmon_eV": 0.0, "reflectance_percent": {"450 nm": 67, "550 nm": 66, "633 nm": 66, "650 nm": 65}, "permittivity_at_633_nm": {"ε1": -11, "ε2": 22}, "dip_in_reflectance": {"wavelength_nm": 700, "reflectance_percent": 65}, "interband_ε2": {"0.5 eV": 88, "0.75 eV": 72, "1 eV": 53, "1.25 eV": 40, "1.5 eV": 29, "2 eV": 21, "3 eV": 7.7, "5 eV": 8.2}, "plasmonic_quality_−ε1/ε2_at_633_nm": 0.5, "colour_CIELAB": {"L*": 85, "a*": -1, "b*": 0, "C*": 1}, "sunlight_absorbed_by_an_opaque_piece_percent": 32, "daylight_through_a_10_nm_film_percent": 21, "width_of_hyperbolic_range_eV": 0.0, "absorption_of_a_small_sphere_in_water_um2_per_um3": {"400 to 700 nm": 17, "700 to 1350 nm": 4.1}, "mean_interband_ε2_from_800_to_2500_nm": 55}, "ground_state": {"method": "r²SCAN", "program": "dft", "energy_above_hull_meV_per_atom": 88, "magnetic_order": "none"}, "notes_on_the_results": {"notes": ["The free electrons' plasma energy is 3.05 eV (3.3 across c and 2.5 along c). The plasmon is given for light polarised across c, where the crystal conducts best. With the transitions between bands, the lowest plasmon lies at 4.49 eV, where that polarisation's ε₁ rises through zero and ε₂, with the free electrons' part, is 3.5. With such a loss a zero counts only if its width is under a fifth of its energy, and this one's width is 0.74 eV. By axis, the lowest plasmons are: 4.49 eV across c and 4.38 eV (a zero at 0.46 eV is too damped) along c.", "Up to 8 eV, the mean ε₂ of the transitions between bands has a local peak of 8.2 at 5.0 eV. For light polarised across c, the ε₂ of the transitions between bands is already over 1 at 0.3 eV, the lowest energy that is looked at, so no onset is given. It is over 1 at the plasmon, so no clear window, in which it would stay under 1, opens there.", "At 633 nm, by axis, ε is −16 + 23i across c and −0.36 + 20i along c. Depending on the polarisation, it reflects 71% across c and 54% along c, a contrast of 17 points.", "Between 0.5 and 5 eV, a small sphere of it in water absorbs with its most prominent peak at 4.28 eV, where its cross-section for each volume is 97 μm² per μm³ and ε is −2.2 + 3.7i for the polarisation that absorbs most. The sphere's plasmon needs ε₁ near −3.5 and a small ε₂.", "From 4.72 eV to 5.03 eV, ε₁ is negative for one polarisation and positive for another, and that is the widest of several such stretches. But to count as hyperbolic it has to be larger in size than ε₂ in both, and no such range is 0.05 eV wide. Within that stretch it comes nearest at 4.92 eV, where ε is 2.1 + 7.5i across c and −2.2 + 8.7i along c."]}, "run_times": {"this_property": ["r²SCAN single point with independent-particle optics (12 atoms, 320 k-points, 208 bands, k·p interpolation between the k-points): 2.0 min on 4 vCPUs (AMD EPYC)."]}}